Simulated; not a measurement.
{"material": "amorphous Hf₀.₉Mg₀.₁O₁.₉ on SiGe₃", "family": "amorphous insulators on silicon, germanium and other cubic channels", "design": {"channel": "SiGe3", "host": "Hf", "guest": "Mg", "share": 0.1, "nitrogen": 0}, "what": "one periodic stack of amorphous Hf₀.₉Mg₀.₁O₁.₉ and SiGe₃(001), with two interfaces", "formula": "Hf37Mg4Ge64O94Si24", "method": "A stack is periodic, with two abrupt interfaces on SiGe₃(001), and has no native oxide, interlayer, hydrogen or fixed charge. The insulator has just enough extra anions to take the electrons of the faces' cut bonds. The channel is an unstrained, ordered cell of eight atoms, and not a random alloy. The insulator was melted and quenched between the faces by the learned potential PET-MAD, with every mass set to 25 u, under restraints that keep the channel whole, its back bonds free of anions, the anions apart and the film unpolarised. Then r²SCAN relaxed it for up to about eight steps at one k-point, with the channel's inner planes held, and lined up the two sides by the potentials at their atoms. The insulator's edges are medians over 6 cells of the glass alone, which PET-MAD quenched and r²SCAN relaxed. They are from PBE0 with 1/ε∞ of exact exchange, in one snapshot of PET-MAD's zero-point and 300 K vibrations. The channel's edges are HSE06's at r²SCAN's lattice, with the valence edge raised as spin–orbit coupling raises r²SCAN's. The code is our DFT code, but for the channel's lattice and spin–orbit shift and the glass's ε∞, which are VASP's.", "check_against_measurements": {"summary": "This method failed its check, against internal photoemission from one group on 12 channels and photoemission from seven groups on silicon. Between channels, a change in the insulator's conduction edge over the channel's valence edge was 0.68 eV off (root mean square), where 0.5 was allowed and predicting no change gives 0.70. A change of insulator was 0.69 eV off for electrons, against 0.64, and 0.87 for holes, against 0.92. Without silica, both were about twice as far off as predicting no change. Against internal photoemission, the conduction edges of insulators other than silica lay 0.5 eV too low on silicon, on average, and 0.5 eV too high on germanium. Barriers for holes were 0.7 eV too high on average, and Al₂O₃'s and HfO₂'s on silicon 0.9 to 2.3 eV too high. Nine of the alloy channels weren't compared, SiGe among them. The channel's gap, which the barrier for electrons subtracts, is unchecked, as are the density, the permittivity and the bonds.", "properties": {}}, "caveats": ["The potential feels no long-range field, and it sets where the ions near the interface end up, and so the interface's dipole. Melting eight pairs again in r²SCAN moved their mean barriers by up to 0.7 eV, and the standard errors leave that out.", "A stack has a gap if r²SCAN gives it over 0.3 eV at its one k-point. The others are averaged in, and the mean is unsound if they are the majority.", "By our own rule, a cell is partly crystallised if its cations' strongest Bragg peak is over half a perfect crystal's. Glassy ones have 0.15 to 0.4 of it, and some lie between.", "The hybrid's gaps of these glasses can miss those of real films by about 2 eV either way. Silica's is 9.9 eV against a measured 8.9 (Afanas'ev and Stesmans, 2000)."], "this_stack": {"electron_barrier_ev": 2.029, "hole_barrier_ev": 3.146, "r2scan_gap_at_one_k_point_ev": 1.247}, "mean_of_all_stacks": {"electron_barrier_ev": 2.287, "hole_barrier_ev": 2.888, "percent_with_a_gap": 90.0}, "partly_crystallised": false, "strongest_bragg_peak_of_the_cations": 0.342, "mean_atom_of_the_channel_faces": {"bonds_to_insulator_anions": 2.125, "bonds_to_insulator_cations": 0.062, "bonds_along_the_face": 0.0, "share_with_under_four_bonds": 0.0}, "largest_force_left_ev_angstrom": 0.072, "quench_ps": 13.8, "structure_from_learned_potential": {"lattice_angstrom": [[11.229, 0.0, 0.0], [0.0, 11.229, 0.0], [0.0, 0.0, 29.821]], "sites_fractional": [["Ge", 0.9714, 0.9743, 0.4653], ["Ge", 0.2542, 0.2789, 0.479], ["Ge", 0.0159, 0.5357, 0.4719], ["Ge", 0.2933, 0.7725, 0.4674], ["Ge", 0.5019, 0.0232, 0.4756], ["Ge", 0.736, 0.239, 0.4647], ["Ge", 0.553, 0.5505, 0.4685], ["Ge", 0.7562, 0.7684, 0.4593], ["Ge", 0.3727, 0.1433, 0.4278], ["Ge", 0.3904, 0.6276, 0.4205], ["Ge", 0.8748, 0.1242, 0.4191], ["Ge", 0.882, 0.6325, 0.4194], ["Si", 0.1283, 0.3903, 0.4263], ["Si", 0.1352, 0.8779, 0.4256], ["Si", 0.6376, 0.3917, 0.4226], ["Si", 0.6212, 0.8977, 0.4225], ["Si", 0.2526, 0.0081, 0.3799], ["Si", 0.2545, 0.5013, 0.3779], ["Si", 0.7492, 0.0026, 0.3747], ["Si", 0.7576, 0.5055, 0.3755], ["Ge", 0.0074, 0.2592, 0.3784], ["Ge", 0.011, 0.7585, 0.3763], ["Ge", 0.5048, 0.2601, 0.379], ["Ge", 0.5086, 0.7613, 0.3756], ["Ge", 0.1264, 0.1236, 0.3295], ["Ge", 0.3736, 0.3764, 0.3295], ["Ge", 0.1264, 0.6236, 0.3295], ["Ge", 0.3736, 0.8764, 0.3295], ["Ge", 0.6264, 0.1236, 0.3295], ["Ge", 0.8736, 0.3764, 0.3295], ["Ge", 0.6264, 0.6236, 0.3295], ["Ge", 0.8736, 0.8764, 0.3295], ["Ge", 0.0014, 0.9986, 0.2814], ["Ge", 0.2486, 0.2514, 0.2814], ["Ge", 0.0014, 0.4986, 0.2814], ["Ge", 0.2486, 0.7514, 0.2814], ["Ge", 0.5014, 0.9986, 0.2814], ["Ge", 0.7486, 0.2514, 0.2814], ["Ge", 0.5014, 0.4986, 0.2814], ["Ge", 0.7486, 0.7514, 0.2814], ["Ge", 0.3736, 0.1236, 0.2343], ["Ge", 0.3736, 0.6236, 0.2343], ["Ge", 0.8736, 0.1236, 0.2343], ["Ge", 0.8736, 0.6236, 0.2343], ["Si", 0.1264, 0.3764, 0.2343], ["Si", 0.1264, 0.8764, 0.2343], ["Si", 0.6264, 0.3764, 0.2343], ["Si", 0.6264, 0.8764, 0.2343], ["Si", 0.2486, 0.9986, 0.1883], ["Si", 0.2486, 0.4986, 0.1883], ["Si", 0.7486, 0.9986, 0.1883], ["Si", 0.7486, 0.4986, 0.1883], ["Ge", 0.0014, 0.2514, 0.1883], ["Ge", 0.0014, 0.7514, 0.1883], ["Ge", 0.5014, 0.2514, 0.1883], ["Ge", 0.5014, 0.7514, 0.1883], ["Ge", 0.1264, 0.1236, 0.1412], ["Ge", 0.3736, 0.3764, 0.1412], ["Ge", 0.1264, 0.6236, 0.1412], ["Ge", 0.3736, 0.8764, 0.1412], ["Ge", 0.6264, 0.1236, 0.1412], ["Ge", 0.8736, 0.3764, 0.1412], ["Ge", 0.6264, 0.6236, 0.1412], ["Ge", 0.8736, 0.8764, 0.1412], ["Ge", 0.0091, 0.9922, 0.0901], ["Ge", 0.249, 0.2579, 0.0895], ["Ge", 0.0073, 0.4907, 0.0924], ["Ge", 0.2626, 0.7467, 0.0911], ["Ge", 0.4998, 0.9981, 0.0925], ["Ge", 0.7628, 0.2395, 0.0913], ["Ge", 0.4998, 0.4989, 0.0939], ["Ge", 0.7531, 0.7509, 0.0939], ["Ge", 0.3767, 0.1283, 0.0441], ["Ge", 0.36, 0.5959, 0.0418], ["Ge", 0.8757, 0.0985, 0.0378], ["Ge", 0.8815, 0.6206, 0.0502], ["Si", 0.127, 0.3801, 0.037], ["Si", 0.1544, 0.8844, 0.0434], ["Si", 0.6433, 0.3835, 0.0531], ["Si", 0.6261, 0.8705, 0.0477], ["Si", 0.2529, 0.028, 0.9902], ["Si", 0.1738, 0.5084, 0.9711], ["Si", 0.7142, 0.9987, 0.9933], ["Si", 0.7531, 0.506, 0.0038], ["Ge", 0.0211, 0.2161, 0.9926], ["Ge", 0.0219, 0.744, 0.0099], ["Ge", 0.5388, 0.2455, 0.0075], ["Ge", 0.5311, 0.7045, 0.0072], ["Hf", 0.9759, 0.7565, 0.9093], ["Hf", 0.6266, 0.624, 0.5689], ["O", 0.007, 0.8103, 0.8392], ["O", 0.7383, 0.0042, 0.5632], ["O", 0.5833, 0.1474, 0.6197], ["Mg", 0.3536, 0.5417, 0.5469], ["Hf", 0.8565, 0.7398, 0.8153], ["Hf", 0.7689, 0.4037, 0.6448], ["O", 0.8605, 0.8684, 0.4878], ["Hf", 0.4083, 0.7644, 0.8367], ["Hf", 0.3624, 0.1011, 0.8803], ["O", 0.2113, 0.392, 0.8448], ["Hf", 0.136, 0.7441, 0.5601], ["Hf", 0.9029, 0.6693, 0.615], ["O", 0.5566, 0.6667, 0.7053], ["O", 0.2875, 0.7621, 0.6067], ["O", 0.0576, 0.2617, 0.5724], ["O", 0.7784, 0.2593, 0.5214], ["O", 0.807, 0.8148, 0.8824], ["O", 0.167, 0.1037, 0.8721], ["O", 0.0202, 0.3835, 0.743], ["Mg", 0.8864, 0.9379, 0.5569], ["Hf", 0.4165, 0.6193, 0.7427], ["Hf", 0.1204, 0.0788, 0.5676], ["Hf", 0.7232, 0.7442, 0.6954], ["O", 0.7889, 0.2661, 0.6038], ["O", 0.7723, 0.1155, 0.8776], ["O", 0.0204, 0.591, 0.8805], ["Hf", 0.1323, 0.2742, 0.8942], ["O", 0.5353, 0.0641, 0.895], ["Hf", 0.8858, 0.5154, 0.742], ["O", 0.082, 0.6439, 0.5065], ["Mg", 0.6492, 0.1839, 0.92], ["O", 0.27, 0.5147, 0.7739], ["O", 0.9345, 0.4357, 0.5042], ["O", 0.2346, 0.1433, 0.6154], ["O", 0.6887, 0.937, 0.9448], ["O", 0.3161, 0.2652, 0.9108], ["Hf", 0.6563, 0.1441, 0.5603], ["O", 0.9804, 0.2419, 0.9347], ["Hf", 0.9084, 0.4534, 0.9116], ["O", 0.2626, 0.2792, 0.7444], ["O", 0.3748, 0.7839, 0.7716], ["O", 0.6556, 0.6049, 0.9827], ["O", 0.7671, 0.2032, 0.7804], ["Hf", 0.138, 0.5561, 0.831], ["Hf", 0.6854, 0.9571, 0.8611], ["O", 0.6071, 0.1437, 0.7208], ["O", 0.788, 0.9014, 0.8015], ["O", 0.2304, 0.5016, 0.5917], ["O", 0.5117, 0.7644, 0.5689], ["Hf", 0.2391, 0.616, 0.6451], ["O", 0.8259, 0.3303, 0.7069], ["O", 0.902, 0.4751, 0.6051], ["O", 0.8214, 0.4152, 0.9701], ["Hf", 0.2574, 0.8849, 0.7292], ["O", 0.6441, 0.1304, 0.9852], ["O", 0.4173, 0.2363, 0.6726], ["O", 0.4363, 0.5862, 0.618], ["O", 0.5151, 0.3915, 0.7722], ["O", 0.1933, 0.3446, 0.6583], ["O", 0.7286, 0.6315, 0.8435], ["O", 0.518, 0.7556, 0.9512], ["O", 0.3379, 0.7332, 0.6918], ["Hf", 0.9782, 0.9651, 0.6727], ["O", 0.9718, 0.8, 0.5722], ["O", 0.0707, 0.1292, 0.6987], ["O", 0.6438, 0.9048, 0.7073], ["O", 0.7448, 0.453, 0.7771], ["Hf", 0.8527, 0.2373, 0.8405], ["O", 0.2612, 0.6735, 0.8484], ["O", 0.339, 0.0285, 0.7046], ["O", 0.3561, 0.4974, 0.6913], ["Hf", 0.6181, 0.4921, 0.8313], ["O", 0.1048, 0.6385, 0.9721], ["O", 0.5161, 0.5223, 0.5248], ["O", 0.7599, 0.3795, 0.8698], ["O", 0.6339, 0.4703, 0.6065], ["Hf", 0.2367, 0.3237, 0.5839], ["O", 0.8343, 0.6145, 0.9249], ["Hf", 0.4328, 0.4161, 0.9165], ["O", 0.9838, 0.1704, 0.8013], ["Hf", 0.3519, 0.337, 0.8009], ["Hf", 0.4777, 0.7527, 0.6427], ["O", 0.2794, 0.3997, 0.516], ["Hf", 0.2449, 0.1814, 0.6833], ["Hf", 0.6544, 0.3123, 0.7417], ["O", 0.344, 0.9989, 0.949], ["O", 0.997, 0.0388, 0.5183], ["Mg", 0.5023, 0.9208, 0.9348], ["O", 0.4709, 0.3864, 0.8531], ["O", 0.9911, 0.0212, 0.6105], ["O", 0.1722, 0.9251, 0.7833], ["O", 0.5639, 0.5481, 0.8972], ["O", 0.5404, 0.3076, 0.95], ["O", 0.1235, 0.5847, 0.6954], ["O", 0.7948, 0.6523, 0.5633], ["Hf", 0.7042, 0.016, 0.7556], ["O", 0.494, 0.0298, 0.5372], ["O", 0.4111, 0.3366, 0.59], ["Hf", 0.1826, 0.4338, 0.7189], ["O", 0.1504, 0.1234, 0.9747], ["O", 0.9879, 0.3498, 0.8603], ["O", 0.6567, 0.7186, 0.632], ["O", 0.8638, 0.0464, 0.7185], ["O", 0.1194, 0.8568, 0.9098], ["O", 0.6147, 0.3883, 0.6839], ["Hf", 0.9472, 0.2051, 0.7392], ["Hf", 0.1472, 0.93, 0.8503], ["O", 0.5983, 0.0141, 0.808], ["O", 0.1211, 0.8779, 0.6878], ["O", 0.2997, 0.7117, 0.5233], ["O", 0.2037, 0.9214, 0.5529], ["O", 0.8098, 0.6905, 0.7516], ["O", 0.3319, 0.9234, 0.8574], ["O", 0.0958, 0.4294, 0.9351], ["O", 0.3928, 0.8881, 0.4869], ["O", 0.9317, 0.8172, 0.9702], ["O", 0.9905, 0.5925, 0.7905], ["O", 0.6566, 0.6664, 0.4904], ["O", 0.3072, 0.507, 0.9488], ["O", 0.6163, 0.1485, 0.486], ["O", 0.2274, 0.1807, 0.525], ["Hf", 0.5044, 0.0786, 0.6695], ["O", 0.08, 0.6525, 0.6145], ["Hf", 0.6719, 0.6886, 0.912], ["O", 0.8268, 0.572, 0.6781], ["Hf", 0.909, 0.3433, 0.5596], ["Hf", 0.4723, 0.4142, 0.6433], ["O", 0.5005, 0.6184, 0.8057], ["O", 0.8731, 0.8132, 0.6615], ["Hf", 0.3893, 0.8881, 0.5602], ["O", 0.4534, 0.9292, 0.6285], ["O", 0.5638, 0.8165, 0.872], ["O", 0.3735, 0.1752, 0.8219]]}, "structure_after_r2scan": {"lattice_angstrom": [[11.229, 0.0, 0.0], [0.0, 11.229, 0.0], [0.0, 0.0, 29.821]], "sites_fractional": [["Ge", 0.958, 0.9659, 0.4655], ["Ge", 0.2392, 0.2679, 0.4773], ["Ge", 0.0033, 0.5264, 0.4716], ["Ge", 0.281, 0.7665, 0.4663], ["Ge", 0.4908, 0.0162, 0.4755], ["Ge", 0.7241, 0.2303, 0.4652], ["Ge", 0.5407, 0.5444, 0.4686], ["Ge", 0.7437, 0.7599, 0.4592], ["Ge", 0.3656, 0.1381, 0.4279], ["Ge", 0.3822, 0.624, 0.4201], ["Ge", 0.8663, 0.1198, 0.4198], ["Ge", 0.8721, 0.6261, 0.4197], ["Si", 0.1191, 0.3852, 0.4262], ["Si", 0.1249, 0.8738, 0.4261], ["Si", 0.6314, 0.387, 0.4237], ["Si", 0.6136, 0.8933, 0.4232], ["Si", 0.2473, 0.004, 0.3797], ["Si", 0.2491, 0.4959, 0.3774], ["Si", 0.7435, 0.9976, 0.3746], ["Si", 0.7514, 0.4997, 0.375], ["Ge", 0.0014, 0.2544, 0.3779], ["Ge", 0.0046, 0.7528, 0.3763], ["Ge", 0.5001, 0.2557, 0.379], ["Ge", 0.5044, 0.7573, 0.3755], ["Ge", 0.1264, 0.1236, 0.3295], ["Ge", 0.3736, 0.3764, 0.3295], ["Ge", 0.1264, 0.6236, 0.3295], ["Ge", 0.3736, 0.8764, 0.3295], ["Ge", 0.6264, 0.1236, 0.3295], ["Ge", 0.8736, 0.3764, 0.3295], ["Ge", 0.6264, 0.6236, 0.3295], ["Ge", 0.8736, 0.8764, 0.3295], ["Ge", 0.0014, 0.9986, 0.2814], ["Ge", 0.2486, 0.2514, 0.2814], ["Ge", 0.0014, 0.4986, 0.2814], ["Ge", 0.2486, 0.7514, 0.2814], ["Ge", 0.5014, 0.9986, 0.2814], ["Ge", 0.7486, 0.2514, 0.2814], ["Ge", 0.5014, 0.4986, 0.2814], ["Ge", 0.7486, 0.7514, 0.2814], ["Ge", 0.3736, 0.1236, 0.2343], ["Ge", 0.3736, 0.6236, 0.2343], ["Ge", 0.8736, 0.1236, 0.2343], ["Ge", 0.8736, 0.6236, 0.2343], ["Si", 0.1264, 0.3764, 0.2343], ["Si", 0.1264, 0.8764, 0.2343], ["Si", 0.6264, 0.3764, 0.2343], ["Si", 0.6264, 0.8764, 0.2343], ["Si", 0.2486, 0.9986, 0.1883], ["Si", 0.2486, 0.4986, 0.1883], ["Si", 0.7486, 0.9986, 0.1883], ["Si", 0.7486, 0.4986, 0.1883], ["Ge", 0.0014, 0.2514, 0.1883], ["Ge", 0.0014, 0.7514, 0.1883], ["Ge", 0.5014, 0.2514, 0.1883], ["Ge", 0.5014, 0.7514, 0.1883], ["Ge", 0.1264, 0.1236, 0.1412], ["Ge", 0.3736, 0.3764, 0.1412], ["Ge", 0.1264, 0.6236, 0.1412], ["Ge", 0.3736, 0.8764, 0.1412], ["Ge", 0.6264, 0.1236, 0.1412], ["Ge", 0.8736, 0.3764, 0.1412], ["Ge", 0.6264, 0.6236, 0.1412], ["Ge", 0.8736, 0.8764, 0.1412], ["Ge", 0.0066, 0.9909, 0.0907], ["Ge", 0.2468, 0.2577, 0.09], ["Ge", 0.0045, 0.4909, 0.093], ["Ge", 0.2616, 0.7433, 0.0916], ["Ge", 0.4997, 0.9973, 0.0937], ["Ge", 0.7606, 0.2375, 0.0922], ["Ge", 0.4985, 0.4994, 0.0951], ["Ge", 0.7514, 0.7503, 0.0948], ["Ge", 0.3718, 0.1223, 0.0457], ["Ge", 0.3518, 0.5854, 0.0426], ["Ge", 0.8653, 0.092, 0.039], ["Ge", 0.8727, 0.6163, 0.0505], ["Si", 0.1183, 0.3757, 0.0377], ["Si", 0.1457, 0.8745, 0.0442], ["Si", 0.6359, 0.3784, 0.0545], ["Si", 0.6183, 0.8636, 0.0484], ["Si", 0.2437, 0.0187, 0.9946], ["Si", 0.1493, 0.4973, 0.9704], ["Si", 0.6988, 0.9948, 0.9948], ["Si", 0.741, 0.5009, 0.0054], ["Ge", 0.0117, 0.2076, 0.9971], ["Ge", 0.0089, 0.7394, 0.0093], ["Ge", 0.5275, 0.2422, 0.0096], ["Ge", 0.5183, 0.6977, 0.0099], ["Hf", 0.949, 0.746, 0.9084], ["Hf", 0.6053, 0.6157, 0.5697], ["O", 0.9756, 0.8016, 0.8391], ["O", 0.7206, 0.9968, 0.5659], ["O", 0.5618, 0.1384, 0.6204], ["Mg", 0.3325, 0.5355, 0.544], ["Hf", 0.8262, 0.7271, 0.815], ["Hf", 0.7423, 0.3913, 0.6447], ["O", 0.8477, 0.8588, 0.4885], ["Hf", 0.3815, 0.7552, 0.8352], ["Hf", 0.3345, 0.0883, 0.8804], ["O", 0.1801, 0.3827, 0.8446], ["Hf", 0.1158, 0.7381, 0.5585], ["Hf", 0.8873, 0.6554, 0.6158], ["O", 0.5295, 0.652, 0.7057], ["O", 0.2624, 0.7491, 0.606], ["O", 0.0391, 0.2502, 0.5736], ["O", 0.7642, 0.2527, 0.5221], ["O", 0.7769, 0.8033, 0.8827], ["O", 0.1393, 0.0894, 0.8731], ["O", 0.9893, 0.3723, 0.7423], ["Mg", 0.8657, 0.9257, 0.5559], ["Hf", 0.3885, 0.6075, 0.7417], ["Hf", 0.098, 0.0686, 0.5682], ["Hf", 0.6966, 0.7291, 0.6949], ["O", 0.7679, 0.2544, 0.6041], ["O", 0.7429, 0.1059, 0.8761], ["O", 0.9949, 0.5794, 0.8797], ["Hf", 0.1038, 0.26, 0.8951], ["O", 0.5076, 0.0534, 0.895], ["Hf", 0.8537, 0.5011, 0.7425], ["O", 0.067, 0.6403, 0.5043], ["Mg", 0.624, 0.1654, 0.9218], ["O", 0.2378, 0.5053, 0.773], ["O", 0.9285, 0.4292, 0.5074], ["O", 0.2157, 0.1311, 0.6148], ["O", 0.6673, 0.9414, 0.9456], ["O", 0.288, 0.2523, 0.9114], ["Hf", 0.6401, 0.137, 0.5614], ["O", 0.9701, 0.2196, 0.9394], ["Hf", 0.8823, 0.4456, 0.9108], ["O", 0.2308, 0.2682, 0.7443], ["O", 0.3499, 0.7741, 0.7703], ["O", 0.6414, 0.5975, 0.9849], ["O", 0.7316, 0.1862, 0.7798], ["Hf", 0.1119, 0.5467, 0.829], ["Hf", 0.6577, 0.9449, 0.8602], ["O", 0.5742, 0.1282, 0.7206], ["O", 0.7595, 0.8895, 0.8015], ["O", 0.2197, 0.4829, 0.5914], ["O", 0.4881, 0.7546, 0.5692], ["Hf", 0.2157, 0.6016, 0.6432], ["O", 0.7941, 0.3161, 0.7071], ["O", 0.8806, 0.4615, 0.6076], ["O", 0.8068, 0.4099, 0.9709], ["Hf", 0.23, 0.8721, 0.728], ["O", 0.6343, 0.1298, 0.9882], ["O", 0.3883, 0.2267, 0.673], ["O", 0.4142, 0.5768, 0.6184], ["O", 0.4842, 0.3779, 0.772], ["O", 0.1632, 0.3317, 0.6583], ["O", 0.6966, 0.6205, 0.8433], ["O", 0.5039, 0.7473, 0.9535], ["O", 0.3101, 0.7208, 0.6912], ["Hf", 0.9495, 0.9525, 0.6725], ["O", 0.9528, 0.791, 0.5748], ["O", 0.0417, 0.1157, 0.6987], ["O", 0.616, 0.8867, 0.708], ["O", 0.7152, 0.4341, 0.7784], ["Hf", 0.8169, 0.2293, 0.8387], ["O", 0.2325, 0.6669, 0.8466], ["O", 0.3083, 0.0165, 0.7035], ["O", 0.3276, 0.4848, 0.6906], ["Hf", 0.5873, 0.4796, 0.8311], ["O", 0.0852, 0.6284, 0.9727], ["O", 0.4977, 0.5158, 0.5246], ["O", 0.7291, 0.3712, 0.8699], ["O", 0.61, 0.4599, 0.6064], ["Hf", 0.2224, 0.308, 0.5804], ["O", 0.8091, 0.6058, 0.9245], ["Hf", 0.4063, 0.4013, 0.917], ["O", 0.951, 0.1622, 0.8004], ["Hf", 0.3194, 0.3255, 0.8005], ["Hf", 0.4506, 0.7436, 0.6424], ["O", 0.2671, 0.3873, 0.5151], ["Hf", 0.2153, 0.1708, 0.6829], ["Hf", 0.6215, 0.2967, 0.7409], ["O", 0.3251, 0.9877, 0.9511], ["O", 0.9761, 0.03, 0.519], ["Mg", 0.48, 0.9094, 0.935], ["O", 0.4383, 0.3772, 0.853], ["O", 0.97, 0.0108, 0.611], ["O", 0.1479, 0.9094, 0.783], ["O", 0.5368, 0.5335, 0.8985], ["O", 0.5166, 0.2958, 0.9511], ["O", 0.0954, 0.5738, 0.6928], ["O", 0.7746, 0.6406, 0.5661], ["Hf", 0.6729, 0.0015, 0.7549], ["O", 0.4781, 0.0222, 0.537], ["O", 0.3955, 0.3158, 0.59], ["Hf", 0.151, 0.4225, 0.7172], ["O", 0.1411, 0.1143, 0.9824], ["O", 0.9557, 0.3295, 0.8631], ["O", 0.6281, 0.7076, 0.6323], ["O", 0.8341, 0.0316, 0.7183], ["O", 0.0958, 0.8414, 0.9087], ["O", 0.5859, 0.3744, 0.6832], ["Hf", 0.9166, 0.1913, 0.738], ["Hf", 0.1201, 0.9176, 0.8499], ["O", 0.5658, 0.9957, 0.8075], ["O", 0.0898, 0.8638, 0.6887], ["O", 0.2824, 0.7067, 0.5224], ["O", 0.1857, 0.9146, 0.5526], ["O", 0.7759, 0.6743, 0.7525], ["O", 0.3047, 0.9125, 0.8575], ["O", 0.0671, 0.419, 0.9354], ["O", 0.3809, 0.8813, 0.4863], ["O", 0.9134, 0.8078, 0.9702], ["O", 0.9591, 0.5805, 0.7906], ["O", 0.6424, 0.6609, 0.4912], ["O", 0.2818, 0.4956, 0.9477], ["O", 0.6043, 0.1405, 0.4872], ["O", 0.2068, 0.1708, 0.5236], ["Hf", 0.4737, 0.0706, 0.6678], ["O", 0.0616, 0.6298, 0.6087], ["Hf", 0.6441, 0.6746, 0.9119], ["O", 0.7984, 0.5578, 0.6789], ["Hf", 0.8928, 0.3341, 0.5609], ["Hf", 0.4466, 0.4035, 0.6423], ["O", 0.47, 0.6065, 0.8057], ["O", 0.8482, 0.7975, 0.6623], ["Hf", 0.3705, 0.8814, 0.5588], ["O", 0.4262, 0.92, 0.6275], ["O", 0.5348, 0.8064, 0.8733], ["O", 0.3443, 0.1656, 0.8226]]}, "definitions": "The barrier for holes is the channel's valence edge less the insulator's, and that for electrons is the insulator's conduction edge less the channel's. By our own rule, the glass's valence edge passes over one filled level for every 20 anions, which in oxides usually puts it 0.2 to 0.7 eV under the highest, and with nitrogen can put it further. Its conduction edge passes over up to as many empty levels that are spread over fewer than ten atoms.", "run_times": ["r²SCAN and HSE06 on the channel's crystal in our DFT code (8 atoms): 227 s on 16 vCPUs (AMD EPYC).", "melt, quench and vibrations of the glass with PET-MAD, 6 runs (104 atoms): 1,799 to 2,653 s each on 4 vCPUs (AMD EPYC).", "r²SCAN relaxation of the glass in our DFT code, 6 runs (104 atoms): 200 to 712 s each on 16 vCPUs (AMD EPYC).", "levels of the glass in our DFT code, once with HSE06 and twice with dielectric-dependent PBE0, 6 runs (104 atoms): 451 to 629 s each on 16 vCPUs (AMD EPYC).", "melt and quench of the insulator on the channel with PET-MAD, 10 runs (223 atoms): 911 to 1,420 s each on 16 vCPUs (AMD EPYC, Intel Xeon).", "r²SCAN relaxation of the stack in our DFT code, 10 runs (223 atoms): 281 to 754 s each on 16 vCPUs (Intel Xeon)."]}